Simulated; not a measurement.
{"formula": "ScPt2", "space_group": "C2/m", "property": "relaxed structure and formation energy", "method": {"name": "r²SCAN", "program": "our DFT code", "known_error": "On alloys and other crystals with few anions or none in our tests, it missed measured formation enthalpies by 0.05 eV per atom and volumes by 1.5% on average. Its competing phases and elements may have used any of our builds. Put on one zero, their energies agreed within 0.13 meV per atom in nine of ten, but about one magnetic run in fifty ended in another state."}, "notes": ["A learned potential took the relaxation's first steps, and DFT finished it. No distortion of lower symmetry was looked for, except any that an order of spins or orbitals brings, so the crystal may be unstable against one.", "The values with spin–orbit coupling rest on a further run, with no atom moved. All the others leave it out. In our tests on six compounds, our DFT code and VASP differed by 0.01 eV per atom on average in the coupling's effect on the formation energy.", "The hull is built from a list of measured and predicted phases of these elements, in the same method. Most of those were relaxed by a learned potential and then loosely by DFT, which in a few left the potential's cell as it was.", "In our tests the cohesive energies of 22 transition metals missed by 0.4 eV per atom on average, and a compound carries its elements' errors in proportion.", "The states at the Fermi level are averaged over about 0.1 eV.", "A label such as Pt1 counts that element's sites, in the structure's order.", "The formation energy is relative to hcp Sc (ferromagnetic in r²SCAN, unlike the real metal; the moments lower that metal by about 40 meV per Sc atom) and fcc Pt."], "values": {"formation_energy_eV_per_atom": -1.18, "energy_above_hull_meV_per_atom": 38, "cohesive_energy_eV_per_atom": 6.31, "band_gap_eV": 0.0, "states_at_fermi_level_per_eV_per_atom": 0.43, "unenhanced_sommerfeld_coefficient_mJ_per_K2_per_mol_of_atoms": 1.02, "density_g_per_cm3": 14.66, "volume_Å3_per_atom": 16.43, "magnetic_order": "none", "formation_energy_with_spin_orbit_eV_per_atom": -1.144, "band_gap_with_spin_orbit_eV": 0.0, "states_at_fermi_level_with_spin_orbit_per_eV_per_atom": 0.46, "dimensions_of_bonding": 3, "is_polar": false, "nearest_neighbours_Å": {"Sc–Pt": 2.75, "Pt–Pt": 2.79}, "neighbours": {"Sc": "10 Pt at 2.75 to 3.07 Å and 2 Sc at 3.21 Å", "Pt1": "6 Pt (2 at 2.79 and 4 at 2.88 Å) and 6 Sc (4 at 2.81 and 2 at 3.07 Å) [cuboctahedron]", "Pt2": "4 Sc at 2.75 Å and 8 Pt (2 at 2.79, 2 at 2.82 and 4 at 2.93 Å) [cuboctahedron]", "Pt3": "5 Sc at 2.78 to 2.81 Å and 7 Pt at 2.82 to 2.95 Å [cuboctahedron]"}, "lowest_mixture_of_other_formulas": [{"formula": "ScPt3", "space_group": "Pm-3m", "share_of_atoms": 0.533, "formation_energy_eV_per_atom": -1.119, "structure_is_from": "the Materials Project"}, {"formula": "Sc3Pt4", "space_group": "R-3", "share_of_atoms": 0.467, "formation_energy_eV_per_atom": -1.272, "structure_is_by_analogy": true}], "energy_above_that_mixture_meV_per_atom": 10}, "measured": ["Measured on ScPt2 (Laves, Fd-3m): band gap 0 eV (a metal, no gap)."], "structure": {"cell": {"a": 8.987, "b": 4.08, "c": 5.584, "beta": 105.59}, "sites": [["Sc", "4i", 0.3539, 0, 0.1971], ["Pt", "2a", 0, 0, 0], ["Pt", "2c", 0, 0, 0.5], ["Pt", "4i", 0.3239, 0, 0.6848]], "relaxed_in": "r²SCAN", "before_relaxation": {"source": "a calculated one from the Alexandria database", "space_group": "C2/m", "cell": {"a": 9.047, "b": 4.112, "c": 5.619, "beta": 105.74}, "sites": [["Sc", "4i", 0.3532, 0, 0.1967], ["Pt", "2a", 0, 0, 0], ["Pt", "2c", 0, 0, 0.5], ["Pt", "4i", 0.3245, 0, 0.6849]]}}, "notes_on_the_results": {"notes": ["The crystal lies 38 meV per atom above another structure of this formula, one from Alexandria in space group I4_1/amd. That structure has a formation energy of −1.218 eV per atom and 16.3 Å³ per atom, and is listed with 12 atoms in its primitive cell. On its own mesh of k-points, that structure's gap is zero in r²SCAN.", "No lower state came from starting with parallel spins."]}, "run_times": {"relaxation_and_ground_state": ["The learned potential PET-MAD, first guess at the structure, which DFT may not use (6 atoms): 10 s on 4 vCPUs (AMD EPYC).", "Our DFT code, r²SCAN single point, 5 runs (6 atoms): from 12 s (96 k-points, spin-polarised) to 30 s (972 k-points) on 4 vCPUs (Intel Xeon), summing to 91 s.", "Our DFT code, r²SCAN relaxation (6 atoms, 450 k-points, 5 steps): 15 s on 16 vCPUs (Intel Xeon).", "Our DFT code, r²SCAN single point with band energies (6 atoms, 480 k-points, bands at 596 k-points): 9 s on 16 vCPUs (Intel Xeon).", "Our DFT code, r²SCAN single point with density of states (6 atoms, 245 k-points, 1,960-point k-mesh for the density of states): 8 s on 16 vCPUs (Intel Xeon).", "Our DFT code, r²SCAN+SOC single point with density of states (6 atoms, 245 k-points, 1,960-point k-mesh for the density of states): 43 s on 16 vCPUs (Intel Xeon).", "Together these used 27 vCPU-minutes."]}}